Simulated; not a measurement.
{"formula": "C15H11Br2MnN3", "space_group": "C2/c", "property": "magnetocrystalline anisotropy and orbital moments", "method": {"name": "r²SCAN with spin–orbit coupling, in the projected form, by second variation", "program": "dft", "known_error": "On insulators with first-row d³ or high-spin d⁵ ions in our tests, it missed the measured anisotropy by up to 0.35 meV per magnetic atom. On eight of those in the DFT code, second variation missed by up to 0.13 meV, which was half of that crystal's measured value, and gave the wrong sign for one with a tiny anisotropy. r²SCAN has no unique form for spins that can tilt. On 60 random magnets with small cells, in the DFT code but with older PAW data and coarser k-meshes, the spin–orbit part in its multicollinear form, which we trust less, differed from the projected form's by a median of 21%, and had the other sign for 6. In the projected form, second variation came within 10% of self-consistent runs for 56 of the 58 of those that had both."}, "notes": ["These values belong to the calculated collinear order, which may well not be the real one, and another order would have others.", "The anisotropy is for 0 K, and includes the dipolar energy. We haven't tested the orbital moments against measurements.", "The remaining notes are on the crystal's structure and ground state.", "Without a U, the gap in r²SCAN+rVV10 of a compound with moments on an open d shell can be several times too narrow.", "r²SCAN+rVV10 can choose the wrong magnetic order, or give one to a crystal that really has none."], "caution": "Some of these results are doubtful; see the notes after them.", "values": {"anisotropy_constant_MJ_per_m3": 0.069, "anisotropy_energy_meV_per_magnetic_atom": 0.16, "easy_axis": "[3 0 −2]", "hard_axis": "[0.57 0 1]", "direction_is_clear_of_the_known_error": false, "orbital_moments_μB": {"spins along [3 0 −2]": {"Mn": 0.012, "Br": 0.002}, "spins along b": {"Mn": 0.007, "Br": 0.002}}}, "structure": {"cell": {"a": 16.834, "b": 9.374, "c": 11.434, "beta": 127.38}, "sites": [["Mn", "4e", 0, 0.2458, 0.25], ["C", "4e", 0, 0.72, 0.25], ["C", "8f", 0.0496, 0.0574, 0.7105], ["C", "8f", 0.0499, 0.206, 0.707], ["C", "8f", 0.1019, 0.0348, 0.1724], ["C", "8f", 0.1362, 0.2672, 0.149], ["C", "8f", 0.1575, 0.0181, 0.6289], ["C", "8f", 0.1938, 0.2226, 0.1062], ["C", "8f", 0.2048, 0.0775, 0.0966], ["N", "4e", 0, 0.0131, 0.25], ["N", "8f", 0.0919, 0.176, 0.1819], ["H", "4e", 0, 0.6045, 0.25], ["H", "8f", 0.087, 0.2633, 0.6703], ["H", "8f", 0.124, 0.3798, 0.1551], ["H", "8f", 0.1633, 0.1317, 0.6182], ["H", "8f", 0.2275, 0.3019, 0.08], ["H", "8f", 0.2493, 0.0369, 0.0642], ["Br", "8f", 0.1251, 0.3901, 0.4733]], "relaxed_in": "r²SCAN+rVV10", "starting_structure": "a measured one from the Crystallography Open Database"}, "ground_state": {"method": "r²SCAN+rVV10", "program": "dft", "energy_above_hull_meV_per_atom": 187, "magnetic_order": "antiferromagnetic", "kind_of_order_is_decided_in_this_method": false}, "notes_on_the_results": {"notes": ["In the calculated order, spins are opposed in all of the Mn–Mn pairs at 6.72 Å and in all at 7.34 Å. The real crystal's pattern can be another.", "Spin–orbit coupling is added to the collinear state by second variation. In r²SCAN the spin moments within atomic spheres are Mn ±4.11, Br ±0.04 μB. Without spin–orbit coupling, and on a rough k-mesh, the gap is about 1.3 eV.", "The easiest direction comes out as [3 0 −2]. Spins along b cost 0.155 meV per magnetic atom more, and along [0.57 0 1], the hardest, 0.491. The barrier between the first two is K = 0.069 MJ/m³. In our tests on insulators semilocal functionals have missed by as much as this K, so which direction is easiest is in some doubt.", "In meV per magnetic atom, the energy along b less that along [3 0 −2] is made of +0.155 from spin–orbit coupling in second variation and +0.000 from the dipolar fields between the atoms (without a sample's shape). Half the change in each element's spin–orbit energy is Mn +0.142, C +0.000, N +0.001, H +0.000, Br +0.013. That splits what two elements cause together equally between them, and would add up to the first part if second order were exact.", "Orbital moments are means over a site's atoms, projected on orthogonalised (Löwdin) atomic orbitals, in second variation, and positive where parallel to the atom's spin.", "The dipolar part is summed over the spin density of the run without spin–orbit coupling. It leaves out each atom's field on itself, taking an atom to be all the points that lie nearest to it. With touching spheres as the atoms, it would be −0.004 meV per magnetic atom, in place of +0.000.", "In its projected form, r²SCAN sees the spin density only along the direction that is being tested, so a tilt of the spins away from that direction has no exchange field.", "The finest k-mesh has 128 points, with a smearing of 0.05 eV. The directions are compared by their free energies at that smearing. The PAW data and the cutoff, of 561 eV, are the defaults of the DFT code.", "The remaining notes are on the crystal's structure and ground state.", "Its volume ends 5% smaller than in the measured structure from which it began. The calculation leaves out thermal and zero-point expansion.", "The magnetic order is undecided, since the lowest states are too close to rank with confidence.", "The gap depends on the order: in r²SCAN+rVV10 and on the same k-points, another state, with a net moment of 5.0 μB per formula unit, has a gap that is 0.09 eV narrower."]}, "run_times": {"this_property": ["r²SCAN single point (64 atoms, 16 k-points, spin-polarised): 24 s on 8 vCPUs (Intel Xeon).", "NumPy and SciPy, dipolar sum over the spin density: 47 s on 8 vCPUs (Intel Xeon).", "r²SCAN single point with force-theorem magnetic anisotropy, continued from the converged state, 2 runs (64 atoms, 16 k-points, spin-polarised): 66 s and 3.7 min (128-point k-mesh for the non-self-consistent bands) on 8 vCPUs (Intel Xeon).", "Together these used 48 vCPU-minutes."]}}